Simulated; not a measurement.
{"formula": "Cu2Al", "space_group": "I4/mmm", "property": "electric field gradients and quadrupole couplings", "method": {"name": "r²SCAN", "program": "dft", "known_error": "In our tests on 74 crystals, 83 quadrupole couplings of various elements lay typically 10% from the measured ones, and within 25% four times in five, though small ones can be far off."}, "notes": ["The gradients are for atoms at rest. Vzz is the tensor's principal value of largest size. A coupling is the size of eQVzz/h, for the isotope's tabulated quadrupole moment Q (Stone, IAEA, INDC(NDS)-0833, 2021)."], "caution": "Some of these results are doubtful; see the notes after them.", "structure": {"cell": {"a": 3.005, "c": 8.171}, "sites": [["Cu", "4e", 0, 0, 0.3327], ["Al", "2a", 0, 0, 0]], "relaxed_in": "r²SCAN", "starting_structure": "a calculated one from the Alexandria database"}, "values": {"sites": {"Cu": {"Vzz_1e21_V_per_m2": -1.06, "asymmetry": 0.0, "Vzz_axis": "along c (along its bonds to Al and Cu)", "isotope": "63Cu", "quadrupole_coupling_size_MHz": 5.62, "highest_NQR_line_MHz": 2.81}, "Al": {"Vzz_1e21_V_per_m2": -0.56, "asymmetry": 0.0, "isotope": "27Al", "quadrupole_coupling_size_MHz": 1.97, "highest_NQR_line_MHz": 0.591}}}, "ground_state": {"method": "r²SCAN", "program": "dft", "energy_above_hull_meV_per_atom": 12, "magnetic_order": "none"}, "notes_on_the_results": {"notes": ["By Löwdin's projections, Cu's d orbitals hold 9.74 electrons, and dxy + dx²−y² − (dxz + dyz)/2 − dz² is +0.01, with z along the axis of Vzz. These counts move charge from anions to cations, so they compare only between sites with like neighbours, and to about 0.03 electron. A positive imbalance makes Vzz more positive, but uneven p orbitals, which aren't counted, often outweigh it.", "At Al, a coarser mesh of k-points may change the gradient by up to a quarter, or by 0.04 × 10²¹ V/m² where it is small."]}, "run_times": {"this_property": ["r²SCAN single point with electric field gradients (3 atoms, 30,375 k-points): 10 s on 16 vCPUs (AMD EPYC).", "r²SCAN single point with electric field gradients (3 atoms, 10,800 k-points): 14 s on 4 vCPUs (AMD EPYC).", "r²SCAN single point (3 atoms, 6,561 k-points): 14 s on 4 vCPUs (AMD EPYC).", "Together these used 4.5 vCPU-minutes."]}}